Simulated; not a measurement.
{"formula": "AlTaO4", "space_group": "Pbcn", "property": "vacancy", "of": {"defect": "Ta vacancy", "charge": 0}, "method": {"name": "r²SCAN supercell, relaxed in a fixed cell", "program": "dft", "known_error": "In 25 pure metals the vacancy's energy was 0.3 eV from the measured one on average and up to 1.1 eV off, and five vacancies other than O's in compounds with a gap were 0.2 to 1.1 eV too low; no alloy or metallic compound was checked, and of magnetic compounds only two oxides, whose O vacancies were 0.3 and 0.9 eV too high."}, "notes": ["It is in a supercell of 120 atoms that repeats every 10.1 Å.", "In the compound the chemical potential of Ta is at most its element's, and wherever it is lower, the vacancy costs less by as much.", "Only the neutral defect was calculated, though in a crystal with a gap a charged one may cost less.", "The values leave out spin–orbit coupling.", "The remaining notes are on the crystal's structure and ground state.", "In a wide-gap oxide of Ti, V, Nb, Ta, Mo or W, the gap in r²SCAN is typically 0 to 15% below the measured edge of absorption, by our tests."], "caution": "Some of these results are doubtful; see the notes after them.", "structure": {"cell": {"a": 4.473, "b": 11.286, "c": 4.759}, "sites": [["Al", "4c", 0, 0.0651, 0.25], ["Ta", "4c", 0, 0.3319, 0.25], ["O", "8d", 0.2261, 0.1873, 0.081], ["O", "8d", 0.2329, 0.0573, 0.5771]], "relaxed_in": "r²SCAN", "starting_structure": "a measured one from the Crystallography Open Database"}, "values": {"formation_energy_with_its_atom_put_in_its_element_eV": 16.75, "the_same_with_no_atom_moved_eV": 19.72, "element_as": "bcc Ta (space group Im-3m)", "change_of_net_moment_muB": 1.0}, "ground_state": {"method": "r²SCAN", "program": "dft", "energy_above_hull_meV_per_atom": 0, "magnetic_order": "none"}, "notes_on_the_results": {"notes": ["Relaxing moves the nearest atoms: 6 O by between 1.23 Å inwards and 0.26 Å outwards. That counts only the distance from the site, and the whole move is up to 2.20 Å. The distances that shorten by 0.4 Å or more, to under 3.6 Å, are 2 O–O from 2.91 to 1.36 Å, 1 O–Ta from 4.88 to 3.58 Å, 1 O–Ta from 5.62 to 3.60 Å, 2 Al–O from 3.78 to 2.98 Å, 1 Al–O from 4.69 to 3.19 Å, 1 Al–O from 4.50 to 3.26 Å and 6 more, which may include new bonds.", "The crystal's gap in r²SCAN is 3.90 eV, and the vacancy leaves 1.0 empty states in it, about 1.4 eV above the valence band. Its filled levels lie up to about 0.1 eV above the valence band.", "Many real oxides, nitrides and halides trap a hole on one or two anions beside a cation's vacancy, and a functional without exact exchange tends to spread it. So such a vacancy's empty levels may lie much deeper in the gap, and nothing here shows that it is a shallow acceptor.", "A learned potential (PET-OMat) gave DFT its first guess. It also pushed the atoms around this vacancy to look for other minima, and the lowest that it reached in that way led DFT to the form that counts. Such a search can miss a still lower one. Six further starting structures for DFT had a new bond or two between the vacancy's anions. Those gave no clearly lower form. Also relaxed: the same site from a starting structure with bonded anions, 0.16 eV higher (its largest move is O's 2.01 Å and its shortest new contact is O–O at 1.27 Å); the same site from a starting structure with bonded anions, 0.85 eV higher (its largest move is O's 1.66 Å, its shortest new contact is O–O at 1.45 Å and its highest filled level lies about 1.1 eV above the valence band); the same site from a starting structure with bonded anions, 1.41 eV higher (its largest move is O's 0.98 Å, its shortest new contact is O–O at 1.32 Å and its highest filled level lies about 0.5 eV above the valence band); the same site from the undistorted crystal, 1.98 eV higher; the same site from a starting structure with bonded anions, 2.12 eV higher; the same site from a starting structure with bonded anions, 3.03 eV higher; the same site from a starting structure with bonded anions, 3.83 eV higher."]}, "run_times": {"this_property": ["The learned potential PET-OMat, relaxations of a supercell with a vacancy (119 atoms, 1 defect position): 1.8 min on 16 vCPUs (Intel Xeon).", "r²SCAN relaxation in a fixed cell, 17 runs (8 k-points): from 65 s (120 atoms, 5 steps) to 7.4 min (119 atoms, spin-polarised, 16 steps) on 16 vCPUs, summing to 58 min.", "r²SCAN single point, 18 runs (119 atoms, spin-polarised): from 60 s to 2.9 min (both of those: 8 k-points) on 16 vCPUs (AMD EPYC), summing to 28 min.", "r²SCAN single point, 2 runs (24 atoms): 16 s (40 k-points) and 22 s (90 k-points) on 4 vCPUs (AMD EPYC).", "Together these used 23 vCPU-hours.", "Its runs, timed or not, include those on the perfect crystal, but not any shared ones behind its element's energy."]}}